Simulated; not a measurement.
{"formula": "Li4CaCu3F12", "space_group": "Im-3", "property": "magnetic ordering temperature, exchange couplings and magnons", "method": {"name": "r²SCAN+U (U = 3 eV on Cu) fit to collinear orders' energies, with a classical Monte Carlo", "program": "The DFT code and UppASD 6.0.2", "known_error": "Our tests had too few crystals with such spins to give its error."}, "notes": ["These values belong to the calculated collinear order, which may well not be the real one, and another order would have others.", "The couplings are from the energies of collinear orders, with the relaxed crystal held. 12 runs were made, in cells of up to 40 atoms. The k-meshes have 30 to 64 points.", "The Curie–Weiss temperature is much rougher than an ordering temperature, and can have the wrong sign where couplings compete.", "With the same couplings, quantum spins S would have mean-field and Curie–Weiss temperatures (S + 1)/S times as large as these classical ones.", "With a U the couplings and magnons may still be too strong. Classical spins order too low, which can hide that in the temperature.", "The remaining notes are on the crystal's structure and ground state.", "In our tests on five chlorides and bromides, the gap in r²SCAN with a U was up to 1.5 eV too narrow. We have tested no fluoride, whose gap may be several eV too narrow.", "r²SCAN+U can choose the wrong magnetic order, or give one to a crystal that really has none."], "caution": "Some of these results are doubtful; see the notes after them.", "structure": {"cell": {"a": 7.324}, "sites": [["Li", "8c", 0.25, 0.25, 0.25], ["Ca", "2a", 0, 0, 0], ["Cu", "6b", 0, 0.5, 0.5], ["F", "24g", 0, 0.1731, 0.3061]], "relaxed_in": "r²SCAN+U (U = 3 eV on Cu)", "starting_structure": "a calculated one from the Alexandria database"}, "values": {"curie_temperature_K": null}, "ground_state": {"method": "r²SCAN+U", "program": "dft", "energy_above_hull_meV_per_atom": 9, "magnetic_order": "ferromagnetic", "kind_of_order_is_decided_in_this_method": false}, "notes_on_the_results": {"notes": ["Without a U, this fit gave KCuF₃ five times its measured temperature, so with spins on Cu none of the figures below is given as a value.", "They are fitted to E = −Σ J e·e over pairs of unit vectors, so a positive J favours parallel spins. There are 6 couplings, out to 7.3 Å, which take in those of longer bonds. Of the couplings, 3 are too small to tell from none, and taken as none. The fit misses the energies by 0.00 meV per spin, where those energies span 0.39 meV per spin. The spins are Cu 1.0 μB, by the orders' net moments.", "The chief couplings in meV, each with the first atom's number of such neighbours: Cu–Cu −0.01 (4 at 3.66 Å), +0.07 (8 at 5.18 Å), 0.00 (8 at 6.34 Å).", "All of one atom's couplings add up to: Cu +0.55 meV.", "Cooled in UppASD, the model ends in another collinear order, 0.01 meV per spin below this order. That gain is 2.1% of the cooled state's energy. In that state the Cu–Cu pairs at 3.66 Å that are parallel in this order have a mean cosine of −1.00, and the Cu–Cu pairs at 6.34 Å that are parallel in this order have a mean cosine of −1.00.", "In a classical Monte Carlo (UppASD) the cooled state orders at 1.6 K, against 2.2 K in mean field. That state isn't the collinear order that was calculated. The Curie–Weiss temperature is +2.1 K for these classical spins.", "The remaining notes are on the crystal's structure and ground state.", "The magnetic order is undecided, since the lowest states are too close to rank with confidence."]}, "run_times": {"this_property": ["r²SCAN+U single point, 8 runs (40 atoms, spin-polarised): from 7 s (32 k-points) to 35 s (30 k-points) on 16 vCPUs, summing to 1.8 min.", "r²SCAN+U single point, 4 runs (spin-polarised): from 21 s (20 atoms, 4×4×4 k-mesh) to 39 s (40 atoms, 32 k-points) on 4 vCPUs (Intel Xeon), summing to 2.1 min.", "UppASD, classical Heisenberg Monte Carlo temperature scan with the model's ground state (3 spins and 30 couplings per cell, supercells of some thousands of spins): 24 s on 16 vCPUs (Intel Xeon).", "Together these used 43 vCPU-minutes."]}}